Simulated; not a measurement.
{"formula": "CrPd3", "space_group": "I4/mmm", "property": "altermagnetism and spin splitting", "method": {"name": "r²SCAN", "program": "dft", "known_error": "Its classing of a given order agreed with a second analysis for all 137 antiferromagnets in our tests, so it is as sure as the calculated order and structure."}, "notes": ["The remaining notes are on the crystal's structure and ground state.", "r²SCAN puts the magnetic metals Cr, Fe and Co too low in energy beside many of their compounds, so one that has been made can seem unstable, most of all where that element is among its competing phases.", "r²SCAN can give a metal moments that are too large, or that the real one lacks, and can choose the wrong order."], "structure": {"cell": {"a": 3.882, "c": 7.826}, "sites": [["Cr", "2a", 0, 0, 0], ["Pd", "2b", 0, 0, 0.5], ["Pd", "4d", 0, 0.5, 0.25]], "relaxed_in": "r²SCAN", "starting_structure": "a calculated one from the Alexandria database"}, "values": {"is_altermagnet": false, "largest_spin_moment_within_a_sphere_μB": 3.35}, "ground_state": {"method": "r²SCAN", "program": "dft", "energy_above_hull_meV_per_atom": 15, "magnetic_order": "antiferromagnetic"}, "notes_on_the_results": {"notes": ["In the calculated order, spins are opposed in all of the Cr–Cr pairs at 3.88 Å and in half at 4.78 Å. The real crystal's pattern can be another.", "It isn't an altermagnet, since a translation takes one spin's atoms to the other's, which makes the two spins' bands the same at every k-point. None of the orders that were searched is one.", "The remaining notes are on the crystal's structure and ground state.", "The crystal lies 15 meV per atom above another structure of this formula, one from the Materials Project in space group Pm-3m."]}}